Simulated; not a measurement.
{"formula": "BaCa2Se3", "space_group": "P-3m1", "property": "surface energy and band edges", "of": {"face": "(1 0 -1 2)", "termination": "BaCa2Se3, with BaCa2Se3 at 3.07 Å beneath it as cut"}, "method": {"name": "r²SCAN+rVV10 on a slab, with HSE06 for the band edges that are marked so", "program": "dft", "known_error": "In our tests on ten faces, ionisation energies were on average 0.4 eV off in HSE06 and 0.8 in r²SCAN, and up to 1.1 and 1.7 too low (MgO), and seven faces' affinities 0.3 and 0.4 eV off on average, and up to 0.9 and 1.2; the surface energy is untested."}, "notes": ["The cut breaks 7.1 Ca–Se (3.00 Å) and 3.5 Ba–Se (3.23 Å) bonds per nm², for the two new faces together.", "The slab is bare and stoichiometric. A learned potential (PET-OMat) chose its cut and starting positions, from which r²SCAN+rVV10 relaxed it, with its middle held. A reconstruction may have been missed.", "The remaining notes are on the crystal's structure and ground state.", "The gap in r²SCAN+rVV10 is typically 20 to 30% too narrow, by our tests."], "structure": {"cell": {"a": 4.334, "c": 10.692}, "sites": [["Ba", "1a", 0, 0, 0], ["Ca", "2d", "1/3", "2/3", 0.3449], ["Se", "1b", 0, 0, 0.5], ["Se", "2d", "1/3", "2/3", 0.8091]], "relaxed_in": "r²SCAN+rVV10", "starting_structure": "a calculated one from the Open Quantum Materials Database", "slab": {"atoms": 42, "thickness_A": 21.5, "surface_cell": {"a": 4.33, "b": 13.06, "gamma": 90.0}}}, "values": {"surface_energy_J_per_m2": 0.49, "ionisation_energy_eV": 4.69, "electron_affinity_eV": 2.51, "ionisation_energy_hse06_eV": 4.94, "electron_affinity_hse06_eV": 2.27, "gap_at_face_eV": 2.18, "tensile_surface_stress_averaged_over_directions_N_per_m": 0.9, "outer_atoms_move_out_from_slab_middle_A": {"Se": {"least": -0.06, "greatest": 0.08}, "Ca": -0.17, "Ba": 0.14}}, "ground_state": {"method": "r²SCAN+rVV10", "program": "dft", "energy_above_hull_meV_per_atom": 37, "magnetic_order": "none"}, "run_times": {"this_property": ["The learned potential PET-OMat, first guess at the structure, which DFT may not use (6 atoms): 6 s on 4 vCPUs (AMD EPYC).", "The learned potential PET-OMat, screening and relaxations of candidate slabs, 3 runs (at most 128 atoms): from 33 s (1 face) to 1.8 min (13 faces) on 16 vCPUs (Intel Xeon), summing to 3.2 min.", "r²SCAN+rVV10 relaxation in a fixed cell, 10 runs (cell with vacuum): from 26 s (30 atoms, 8 k-points, 4 steps) to 93 s (72 atoms, 4 k-points, 4 steps) on 16 vCPUs (Intel Xeon), summing to 9.1 min.", "r²SCAN+rVV10 single point, 13 runs (cell with vacuum): from 17 s (48 atoms, 4 k-points) to 74 s (48 atoms, 6 k-points) on 16 vCPUs, summing to 7.3 min.", "r²SCAN+rVV10 single point, 6 runs: from 6 s (6 atoms, 80 k-points) to 33 s (24 atoms, 6 k-points, cell with vacuum) on 4 vCPUs (Intel Xeon), summing to 1.8 min.", "r²SCAN+rVV10 single point with band energies, 5 runs (cell with vacuum): from 58 s (42 atoms, 10 k-points, bands at 21 k-points) to 3.3 min (72 atoms, 6 k-points, bands at 17 k-points) on 16 vCPUs (Intel Xeon), summing to 10 min.", "r²SCAN+rVV10 single point with band energies, 2 runs (6 atoms, bands at 1 k-point): 5 s (50 k-points) and 6 s (81 k-points) on 4 vCPUs (Intel Xeon).", "HSE06 single point with band energies (6 atoms, 81 k-points, bands at 1 k-point): 13 s on 16 vCPUs (Intel Xeon).", "HSE06 single point, 5 runs (cell with vacuum): from 60 s (30 atoms, 3 k-points) to 3.5 min (48 atoms, 4 k-points) on 16 vCPUs (Intel Xeon), summing to 11 min.", "Together these used 11 vCPU-hours.", "These runs were for 5 cuts of its faces together."]}}